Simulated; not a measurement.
{"formula": "PtCuAg", "space_group": "P3m1", "property": "relaxed structure and formation energy", "method": {"name": "r²SCAN", "program": "dft", "known_error": "On alloys and other crystals with few anions or none in our tests, it missed measured formation enthalpies by 0.05 eV per atom and volumes by 1.5% on average. Its competing phases and elements may have used any of our builds. Put on one zero, their energies agreed within 0.13 meV per atom in nine of ten, but about one magnetic run in fifty ended in another state."}, "notes": ["A learned potential took the relaxation's first steps, and DFT finished it. No distortion of lower symmetry was looked for, except any that an order of spins or orbitals brings, so the crystal may be unstable against one.", "The values with spin–orbit coupling rest on a further run, with no atom moved. All the others leave it out.", "The hull is built from a list of measured and predicted phases of these elements, in the same method. Most of those were relaxed by a learned potential and then loosely by DFT, which in a few left the potential's cell as it was.", "In our tests the cohesive energies of 22 transition metals missed by 0.4 eV per atom on average, and a compound carries its elements' errors in proportion.", "The states at the Fermi level are averaged over about 0.1 eV.", "The formation energy is relative to fcc Pt, fcc Cu and fcc Ag.", "Our list of phases has no other structure of this formula, so none was compared."], "values": {"formation_energy_eV_per_atom": -0.052, "energy_above_hull_meV_per_atom": 71, "cohesive_energy_eV_per_atom": 4.2, "band_gap_eV": 0.0, "states_at_fermi_level_per_eV_per_atom": 0.35, "unenhanced_sommerfeld_coefficient_mJ_per_K2_per_mol_of_atoms": 0.82, "density_g_per_cm3": 13.81, "volume_Å3_per_atom": 14.69, "magnetic_order": "none", "formation_energy_with_spin_orbit_eV_per_atom": -0.043, "band_gap_with_spin_orbit_eV": 0.0, "states_at_fermi_level_with_spin_orbit_per_eV_per_atom": 0.36, "dimensions_of_bonding": 3, "is_polar": true, "nearest_neighbours_Å": {"Pt–Cu": 2.63, "Cu–Ag": 2.69}, "neighbours": {"Pt": "3 Cu at 2.63 Å, 6 Pt at 2.76 Å and 3 Ag at 2.90 Å [cuboctahedron]", "Cu": "3 Pt at 2.63 Å, 3 Ag at 2.69 Å and 6 Cu at 2.76 Å [cuboctahedron]", "Ag": "3 Cu at 2.69 Å, 6 Ag at 2.76 Å and 3 Pt at 2.90 Å [cuboctahedron]"}, "lowest_mixture_of_other_formulas": [{"formula": "PtCu", "space_group": "R-3m", "share_of_atoms": 0.667, "formation_energy_eV_per_atom": -0.184, "structure_is_from": "the Materials Project"}, {"formula": "Ag", "share_of_atoms": 0.333}], "energy_above_that_mixture_meV_per_atom": 71}, "structure": {"cell": {"a": 2.76, "c": 6.679}, "sites": [["Pt", "1a", 0, 0, 0], ["Cu", "1b", "1/3", "2/3", 0.3127], ["Ag", "1c", "2/3", "1/3", 0.6371]], "relaxed_in": "r²SCAN", "before_relaxation": {"source": "a calculated one from the Alexandria database", "space_group": "P3m1", "cell": {"a": 2.788, "c": 6.792}, "sites": [["Pt", "1a", 0, 0, 0], ["Cu", "1b", "1/3", "2/3", 0.3123], ["Ag", "1c", "2/3", "1/3", 0.6379]]}}, "notes_on_the_results": {"notes": ["No lower state came from starting with parallel spins."]}, "run_times": {"relaxation_and_ground_state": ["The learned potential PET-MAD, first guess at the structure, which DFT may not use (3 atoms): 9 s on 4 vCPUs (Intel Xeon).", "r²SCAN single point, 4 runs (3 atoms): from 4 s (243 k-points, spin-polarised) to 7 s (882 k-points, spin-polarised, light settings) on 4 vCPUs (AMD EPYC), summing to 22 s.", "r²SCAN relaxation (3 atoms, 882 k-points, 6 steps): 10 s on 4 vCPUs (AMD EPYC).", "r²SCAN relaxation (3 atoms, 4,608 k-points, 4 steps): 10 s on 16 vCPUs (AMD EPYC).", "r²SCAN single point with band energies (3 atoms, 1,125 k-points, bands at 449 k-points): 12 s on 4 vCPUs (AMD EPYC).", "r²SCAN single point with density of states (3 atoms, 3,087 k-points): 18 s on 4 vCPUs (AMD EPYC).", "r²SCAN+SOC single point with density of states (3 atoms, 3,087 k-points): 24 s on 16 vCPUs (Intel Xeon).", "Together these used 14 vCPU-minutes."]}}